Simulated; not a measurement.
{"formula": "Ni3Al2", "space_group": "P4/mmm", "property": "plasma frequency and Fermi velocity", "method": {"name": "r²SCAN", "program": "The DFT code and BoltzTraP2 26.3.1", "known_error": "In our tests on 28 metals, its plasma frequencies missed the measured ones by 13% in the median and were mostly too high, most of all in the magnets Fe and FeSn, at 1.7 and 2.6 times the measured."}, "notes": ["BoltzTraP2 interpolated the bands from 455 irreducible k-points. The sums over the Fermi surface are at 300 K, without spin–orbit coupling. The plasma frequency is Drude's, unscreened. All electrons are taken to have one mean free path λ, which isn't calculated. Correlations that make electrons heavier are left out.", "These are the figures of the magnetic order that is given, and can change much with that order.", "The remaining notes are on the crystal's structure and ground state.", "r²SCAN can give a metal moments that are too large, or that the real one lacks, and can choose the wrong order."], "caution": "The crystal's structure or ground state is in some doubt; see the notes after the results.", "structure": {"cell": {"a": 2.866, "c": 13.96}, "sites": [["Ni", "1a", 0, 0, 0], ["Ni", "1d", 0.5, 0.5, 0.5], ["Ni", "2g", 0, 0, 0.2048], ["Ni", "2g", 0, 0, 0.4042], ["Al", "2h", 0.5, 0.5, 0.1025], ["Al", "2h", 0.5, 0.5, 0.3089]], "relaxed_in": "r²SCAN", "starting_structure": "a calculated one from the Materials Project"}, "values": {"plasma_frequency_eV": 4.77, "rms_fermi_velocity_1e5_m_per_s": 4.29, "resistivity_times_mean_free_path_1e-16_ohm_m2": 10.3, "lowest_plasma_frequency_eV": 3.68, "highest_plasma_frequency_eV": 5.23, "resistivity_times_mean_free_path_along_best_axis_1e-16_ohm_m2": 8.41, "resistivity_times_mean_free_path_along_worst_axis_1e-16_ohm_m2": 18.3, "spin_polarisation_of_current_percent": 24}, "ground_state": {"method": "r²SCAN", "program": "dft", "energy_above_hull_meV_per_atom": 59, "magnetic_order": "ferromagnetic", "kind_of_order_is_decided_in_this_method": false}, "notes_on_the_results": {"notes": ["The plasma frequency is 5.23 eV in the ab plane and 3.68 along c, with a root mean square of 4.77.", "The resistivity times λ is 8.41 × 10⁻¹⁶ Ω m² in the ab plane and 18.3 along c, with a harmonic mean of 10.3.", "The mean plasma frequency is 3.76 eV for the majority spin and 2.94 eV for the minority spin, which add in squares. In these sums the two spins have 0.20 and 0.34 states per eV and atom, with root-mean-square velocities of 5.50 and 3.36 × 10⁵ m/s. With one relaxation time, the current's spin polarisation is 24%, in favour of the majority spin.", "The remaining notes are on the crystal's structure and ground state.", "The magnetic order is undecided, since the lowest states are too close to rank with confidence."]}, "run_times": {"this_property": ["r²SCAN single point with band energies, 5 runs (10 atoms, 784 k-points, spin-polarised): from 7 s (bands at 84 k-points) to 36 s (bands at 455 k-points) on 16 vCPUs, summing to 80 s.", "BoltzTraP2, band interpolation and Boltzmann transport, 3 runs (10 atoms): from 17 s (16 bands, 84 irreducible k-points) to 17 s (17 bands, 455 irreducible k-points) on 4 vCPUs (Intel Xeon), summing to 51 s.", "Together these used 25 vCPU-minutes."]}}